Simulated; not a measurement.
{"formula": "TlTbP2Se6", "space_group": "P2_1", "property": "band gap under pressure", "method": {"name": "r²SCAN+rVV10, from cells of slightly less and more volume with the shape and atoms relaxed, at 0 K", "program": "our DFT code", "known_error": "In our tests of r²SCAN on nine mostly stiff crystals without moments, the gap's dE/d ln V was on average 1.0 eV from the measured one and its dE/dP 7 meV per GPa, though a soft crystal's error per GPa can be many times that; none of those tests used our PAW files with 4f in the core."}, "notes": ["With 4f held in the core, the band edges are those of the other electrons, and the real crystal may have a 4f level between them.", "The slopes leave out spin–orbit coupling, which can change them.", "The remaining notes are on the crystal's structure and ground state.", "Tb is calculated as trivalent, with its 4f electrons held in the core, so their moment and levels are left out. Its PAW file is pslibrary's, regenerated with an added f projector that was set by agreement with VASP.", "The gap in r²SCAN+rVV10 is typically 20 to 30% too narrow, by our tests.", "The ground state's values with spin–orbit coupling are our DFT code's without it, plus the changes that VASP finds in r²SCAN, since our DFT code can't add it with our PAW files that hold 4f electrons in the core."], "structure": {"cell": {"a": 6.761, "b": 7.54, "c": 10.163, "beta": 90.83}, "sites": [["Tl", "2a", 0.1824, 0, 0.4916], ["Tb", "2a", 0.2862, 0.7779, 0.9981], ["P", "2a", 0.1865, 0.2865, 0.8225], ["P", "2a", 0.3125, 0.5065, 0.7012], ["Se", "2a", 0.0917, 0.6915, 0.2601], ["Se", "2a", 0.0993, 0.7178, 0.7297], ["Se", "2a", 0.129, 0.4113, 0.0164], ["Se", "2a", 0.3517, 0.411, 0.5057], ["Se", "2a", 0.425, 0.0859, 0.8275], ["Se", "2a", 0.4267, 0.0875, 0.1752]], "relaxed_in": "r²SCAN+rVV10", "starting_structure": "a calculated one from the Materials Project"}, "values": {"gap_slope_with_pressure_meV_per_GPa": -100, "gap_slope_with_log_volume_eV": 2.9, "least_direct_gap_slope_with_log_volume_eV": 2.51, "hydrostatic_bulk_modulus_GPa": 29.0}, "ground_state": {"method": "r²SCAN+rVV10", "program": "our DFT code", "energy_above_hull_meV_per_atom": 0, "band_gap_eV": 1.66, "band_gap_with_spin_orbit_eV": 1.64, "magnetic_order_without_4f_moments": "none"}, "notes_on_the_results": {"notes": ["With 2% less and more volume (steps of 0.02 in ln V), and the shape and atoms relaxed, the pressure changes by +0.62 and −0.53 GPa, which is a bulk modulus of 29.0 GPa. Each 1% of volume changes a by 0.23%, b by 0.27% and c by 0.50%, and the angles too.", "The r²SCAN+rVV10 gap changes by −57 meV when squeezed and by +59 meV when stretched, so dE/d ln V is 2.90 eV and dE/dP is −100.1 meV per GPa.", "The least direct gap changes by −51 meV when squeezed and by +50 meV when stretched, so its dE/d ln V is 2.51 eV and its dE/dP is −86.6 meV per GPa."]}, "run_times": {"this_property": ["Our DFT code, r²SCAN+rVV10 relaxation in a fixed cell, 7 runs (20 atoms, 72 k-points): from 54 s (3 steps) to 92 s (6 steps) on 16 vCPUs (AMD EPYC), summing to 8.4 min.", "Our DFT code, r²SCAN+rVV10 single point with band energies, 3 runs (20 atoms, 24 k-points, bands at 39 k-points): 23 to 25 s each on 16 vCPUs (AMD EPYC), summing to 71 s.", "Together these used 2.6 vCPU-hours."]}}